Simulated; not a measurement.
{"formula": "K2SrSnCl6", "space_group": "R3", "property": "refractive index and optical absorption", "method": {"name": "r²SCAN+rVV10 by independent particles, moved to HSE06's gap, without excitons, local fields, phonons or spin–orbit coupling", "program": "dft", "known_error": "In our tests on 54 crystals with direct gaps over 1.2 eV, it missed the refractive index measured below the gap by 3% on average, while Abbe numbers were about a quarter too high, and absorption near the edge was often only half the measured."}, "notes": ["The onsets rest on HSE06's gap, which is too narrow in such halides, and leave out excitons, which lower a real edge and so take back part of that error. In our tests on five, that gap lay from 1.5 eV under the measured edge of absorption to 0.3 above it.", "Coordinates of k are in the reciprocal axes of the conventional cell.", "The remaining notes are on the crystal's structure and ground state.", "The gap of a halide in r²SCAN+rVV10 is typically 25 to 35% too narrow, by our tests."], "caution": "Some of these results are doubtful; see the notes after them.", "values": {"refractive_index_at_long_wavelengths": 1.74, "electronic_permittivity": 3.02, "refractive_index_at_589_nm": 1.78, "refractive_index_at_589_nm_by_polarisation": {"across c": 1.79, "along c": 1.77}, "birefringence_at_long_wavelengths": 0.018, "birefringence_at_589_nm": 0.018, "abbe_number": 23, "onset_of_direct_absorption_at_1_per_μm_eV": 4.66, "onset_above_band_gap_eV": 0.01, "onset_of_direct_absorption_at_10_per_μm_eV": 4.83, "direct_absorption_at_589_nm_per_μm": 0, "efficiency_of_an_ideal_solar_cell_0.5_μm_thick_by_direct_absorption_percent": 0.0}, "structure": {"cell": {"a": 7.648, "c": 18.825}, "sites": [["K", "3a", 0, 0, 0], ["K", "3a", 0, 0, 0.5005], ["Sr", "3a", 0, 0, 0.2193], ["Sn", "3a", 0, 0, 0.7185], ["Cl", "9b", 0.0636, 0.3575, 0.7888], ["Cl", "9b", 0.0702, 0.7105, 0.2916]], "relaxed_in": "r²SCAN+rVV10", "starting_structure": "a calculated one from the Alexandria database"}, "ground_state": {"method": "r²SCAN+rVV10", "program": "dft", "energy_above_hull_meV_per_atom": 58, "magnetic_order": "none"}, "notes_on_the_results": {"notes": ["Every transition is moved up by 0.60 eV, which makes the least direct gap 4.65 eV, as in HSE06. That is also its band gap.", "The transition across r²SCAN+rVV10's least direct gap, at the zone-boundary point k = (0, 0, 1.5), is allowed: its Kane energy 2|p|²/m is 1.31 eV, as a mean over polarisations (0.00 across c and 3.9 along c).", "Some polarisation reaches 1 per μm at 4.65 eV, and at 4.80 eV all of them do, a spread of 0.15 eV. By axis, it is first reached at 4.80 eV across c and 4.65 eV along c.", "Up to 12 eV, the mean ε₂, smoothed by 0.1 eV, has peaks of 4.8 at 5.3 eV, 4.1 at 7.2 eV, 2.7 at 8.6 eV and 3.1 at 10.2 eV.", "Spin–orbit coupling, which is left out, narrows the least direct gap by 0.09 eV, and may move the onsets by as much."]}, "run_times": {"this_property": ["HSE06 single point with band energies (10 atoms, 16 k-points, bands at 2 k-points): 19 s on 16 vCPUs (Intel Xeon).", "r²SCAN+rVV10 single point with independent-particle optics (10 atoms, 4×4×4 k-mesh, 103 bands, k·p interpolation between the k-points): 51 s on 4 vCPUs (Intel Xeon).", "r²SCAN+rVV10 single point with independent-particle optics (10 atoms, 4×4×4 k-mesh, 1 k-point for the optics, 32 empty bands): 38 s on 4 vCPUs (Intel Xeon).", "Together these used 11 vCPU-minutes."]}}